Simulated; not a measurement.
{"formula": "Li2O2", "space_group": "P6_3/mmc", "property": "refractive index and optical absorption", "method": {"name": "r²SCAN by independent particles, moved to HSE06's gap, without excitons, local fields, phonons or spin–orbit coupling", "program": "dft", "known_error": "In our tests on 54 crystals with direct gaps over 1.2 eV, it missed the refractive index measured below the gap by 3% on average, while Abbe numbers were about a quarter too high, and absorption near the edge was often only half the measured."}, "notes": ["Local fields, which are strong in an O–O pair, would lower the index most along its bond, and can halve the birefringence.", "The remaining notes are on the crystal's structure and ground state.", "The gap in r²SCAN is typically 20 to 30% too narrow, by our tests."], "structure": {"cell": {"a": 3.112, "c": 7.595}, "sites": [["Li", "2a", 0, 0, 0], ["Li", "2c", "1/3", "2/3", 0.25], ["O", "4f", "1/3", "2/3", 0.6494]], "relaxed_in": "r²SCAN", "starting_structure": "a calculated one from the Materials Project"}, "values": {"refractive_index_at_long_wavelengths": 1.65, "electronic_permittivity": 2.77, "refractive_index_at_589_nm": 1.67, "refractive_index_at_589_nm_by_polarisation": {"across c": 1.54, "along c": 1.94}, "birefringence_at_long_wavelengths": 0.371, "birefringence_at_589_nm": 0.39, "abbe_number": 45, "onset_of_direct_absorption_at_1_per_μm_eV": 4.45, "onset_above_band_gap_eV": 0.02, "onset_of_direct_absorption_at_10_per_μm_eV": 5.5, "direct_absorption_at_589_nm_per_μm": 0, "efficiency_of_an_ideal_solar_cell_0.5_μm_thick_by_direct_absorption_percent": 0.0}, "ground_state": {"method": "r²SCAN", "program": "dft", "energy_above_hull_meV_per_atom": 0, "magnetic_order": "none"}, "notes_on_the_results": {"notes": ["Every transition is moved up by 1.61 eV, which makes the least direct gap 4.45 eV, as in HSE06. That is also its band gap, to within 0.02 eV.", "The transition across r²SCAN's least direct gap, at Γ, is weak: its Kane energy 2|p|²/m is 0.47 eV, as a mean over polarisations (0.71 across c and 0.00 along c). That is summed over the 2 transitions within about 0.03 eV of the lowest. No transition at that point up to 3.0 eV higher has a mean Kane energy of 1 eV.", "Some polarisation reaches 1 per μm at 4.45 eV, and at 5.02 eV all of them do, a spread of 0.58 eV. By axis, it is first reached at 4.45 eV across c and 5.02 eV along c.", "Up to 11 eV, the mean ε₂, smoothed, has peaks of 3.2 at 7.4 eV and 3.4 at 10.4 eV.", "The mean indices, the absorption, its onsets and the efficiency are from n and k averaged over the three principal polarisations, whose permittivities are the eigenvalues of the complex tensor. The electronic permittivity is the mean of those eigenvalues in the static limit, and so needn't be the mean index squared.", "The onsets share the error of HSE06's gap. In our tests on crystals other than halides to which it gave 4 to 6 eV, HSE06 missed 14 measured band gaps by 0.4 eV on average, nearly always too narrow, and 28 edges of absorption by as much, either way."]}, "run_times": {"this_property": ["HSE06 single point with band energies (8 atoms, 192 k-points, bands at 1 k-point): 6 s on 16 vCPUs (AMD EPYC).", "r²SCAN single point with independent-particle optics, 2 runs (8 atoms, 324 k-points): 2 s (1 k-point for the optics, 12 empty bands) and 15 s (18 empty bands) on 4 vCPUs (AMD EPYC).", "Together these used 2.7 vCPU-minutes."]}}